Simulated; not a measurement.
{"formula": "Cs2Pd3Po4", "space_group": "Fmmm", "property": "relaxed structure and formation energy", "method": {"name": "r²SCAN+rVV10", "program": "our DFT code", "known_error": "On compounds with a large volume per atom in our tests, it missed measured formation enthalpies by 0.06 eV per atom and volumes by 1.7% on average."}, "notes": ["A learned potential took the relaxation's first steps, and DFT finished it. No distortion of lower symmetry was looked for, except any that an order of spins or orbitals brings, so the crystal may be unstable against one.", "The values with spin–orbit coupling rest on a further run, with no atom moved. All the others leave it out. In our tests on six compounds, our DFT code and VASP differed by 0.01 eV per atom on average in the coupling's effect on the formation energy.", "The hull is built from a list of measured and predicted phases of these elements, in the same method. Most of those were relaxed by a learned potential and then loosely by DFT, which in a few left the potential's cell as it was.", "In our tests the cohesive energies of 22 transition metals missed by 0.4 eV per atom on average, and a compound carries its elements' errors in proportion.", "Without spin–orbit coupling, which lowers free atoms of Tl, Pb, Bi and Po, the cohesive energy is too high.", "The density takes Po's mass number as 209.", "A label such as Pd1 counts that element's sites, in the structure's order.", "Our list of phases has no other structure of this formula, so none was compared.", "Nearly all the compounds of Po from which the hull is built are copies of like elements' compounds, so a missing competing phase is likelier than usual.", "Polonium has no stable isotope, so this crystal is radioactive.", "Its two gaps alone don't show whether spin–orbit coupling has inverted the bands.", "Without spin–orbit coupling, the gap in r²SCAN+rVV10 of a compound of Pb, Bi or Po can be far wider than the real one, as it is in PbTe and Bi₂Te₃."], "caution": "Some of these results are doubtful; see the notes after them.", "values": {"formation_energy_eV_per_atom": -0.574, "energy_above_hull_meV_per_atom": 0, "cohesive_energy_eV_per_atom": 3.32, "band_gap_eV": 0.29, "gap_is_direct": false, "least_direct_gap_eV": 0.32, "density_g_per_cm3": 7.64, "volume_Å3_per_atom": 34.32, "magnetic_order": "none", "formation_energy_with_spin_orbit_eV_per_atom": -0.505, "band_gap_with_spin_orbit_eV": 0.21, "least_direct_gap_with_spin_orbit_eV": 0.29, "dimensions_of_bonding": 3, "is_polar": false, "nearest_neighbours_Å": {"Pd–Po": 2.71, "Cs–Cs": 3.96}, "neighbours": {"Cs": "1 Cs at 3.96 Å, 8 Po (2 at 4.01, 4 at 4.05 and 2 at 4.06 Å) and 6 Pd (2 at 4.02 and 4 at 4.03 Å)", "Pd1": "4 Po at 2.72 Å, 4 Pd at 3.51 Å and 4 Cs at 4.02 Å", "Pd2": "4 Po at 2.71 Å, 4 Pd (2 at 3.50 and 2 at 3.51 Å) and 4 Cs at 4.03 Å", "Po": "3 Pd (2 at 2.71 and 1 at 2.72 Å), 5 Po at 3.62 to 4.16 Å and 4 Cs (1 at 4.01, 2 at 4.05 and 1 at 4.06 Å)"}, "lowest_mixture_of_other_formulas": [{"formula": "Cs2PdPo2", "space_group": "Immm", "share_of_atoms": 0.556, "formation_energy_eV_per_atom": -0.805, "structure_is_by_analogy": true}, {"formula": "PdPo", "space_group": "P6_3/mmc", "share_of_atoms": 0.444, "formation_energy_eV_per_atom": -0.283, "structure_is_by_analogy": true}], "energy_above_that_mixture_meV_per_atom": -1}, "structure": {"cell": {"a": 6.996, "b": 12.181, "c": 14.497}, "sites": [["Cs", "8i", 0, 0, 0.3634], ["Pd", "4a", 0, 0, 0], ["Pd", "8e", 0.25, 0.25, 0], ["Po", "16m", 0, 0.1669, 0.1248]], "relaxed_in": "r²SCAN+rVV10", "before_relaxation": {"source": "a guess, made by putting other elements into another crystal's structure, with its cell estimated from like compounds, by learned potentials and a fit to DFT's volumes", "space_group": "Fmmm", "cell": {"a": 7.062, "b": 12.054, "c": 15.235}, "sites": [["Cs", "8i", 0, 0, 0.3612], ["Pd", "4a", 0, 0, 0], ["Pd", "8e", 0.25, 0.25, 0], ["Po", "16m", 0, 0.168, 0.1202]]}}, "notes_on_the_results": {"notes": ["With a gap as narrow as this crystal's, r²SCAN+rVV10 can put the wrong valley lowest, as it does in Ge.", "The formation energy is relative to bcc Cs, fcc Pd (ferromagnetic in r²SCAN+rVV10, unlike the real metal; the moments lower that metal by about 10 meV per Pd atom) and simple cubic Po.", "The relaxed crystal is itself among the listed phases, one built by analogy with a form of Cs₂Pd₃Se₄.", "No moments survive from a start with parallel spins.", "The band gap is indirect, from a point near k = (0.64, 0, 0) to a point near k = (0.46, 0, 1). The least direct gap lies at a point near k = (0.68, 0, 0). Here k is in the reciprocal axes of the conventional cell."]}, "run_times": {"relaxation_and_ground_state": ["The learned potential PET-MAD, first guess at the structure, which DFT may not use (9 atoms): 13 s on 4 vCPUs (AMD EPYC).", "Our DFT code, r²SCAN+rVV10 single point, 4 runs (9 atoms): from 32 s (45 k-points) to 80 s (192 k-points) on 4 vCPUs (Intel Xeon), summing to 4.2 min.", "Our DFT code, r²SCAN+rVV10 relaxation (9 atoms, 63 k-points, 16 steps): 4.0 min on 16 vCPUs (Intel Xeon).", "Our DFT code, r²SCAN+rVV10 single point with band energies, 2 runs (9 atoms, 96 k-points): 25 s (bands at 36 k-points) and 48 s (bands at 97 k-points) on 16 vCPUs (Intel Xeon).", "Our DFT code, r²SCAN+rVV10 single point with band energies (9 atoms, 96 k-points, bands at 19 k-points): 64 s on 4 vCPUs (Intel Xeon).", "Our DFT code, r²SCAN+rVV10+SOC single point with band energies, 2 runs (9 atoms, 45 k-points): 3.4 min (bands at 12 k-points) and 5.0 min (with a search for the band edges over many further k-points) on 16 vCPUs (Intel Xeon).", "Together these used 4.0 vCPU-hours."]}}